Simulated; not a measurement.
{"formula": "Sr2Ca3As3", "space_group": "P6_3/mcm", "property": "electric field gradients and quadrupole couplings", "method": {"name": "r²SCAN+rVV10", "program": "dft", "known_error": "In our tests on 74 crystals, none a known magnet or with a U, 83 quadrupole couplings lay typically 10% from the measured ones, but small ones can be far off, and in four salts with nearly degenerate d orbitals Fe's Mössbauer splittings were mostly 1.6 to 3 times too large."}, "notes": ["The gradients are for atoms at rest. Vzz is the tensor's principal value of largest size. A coupling is the size of eQVzz/h, for the isotope's tabulated quadrupole moment Q (Stone, IAEA, INDC(NDS)-0833, 2021).", "The gradients are those of the magnetic state, whose order, uneven filling of the orbitals or slight distortion can give a site a gradient or an asymmetry that the structure's symmetry forbids. Where it makes a site's atoms differ, the largest is given. An NQR line leaves out the hyperfine field of that order, which would split it."], "caution": "Some of these results are doubtful; see the notes after them.", "structure": {"cell": {"a": 8.618, "c": 7.13}, "sites": [["Sr", "4d", "1/3", "2/3", 0], ["Ca", "6g", 0.2522, 0, 0.25], ["As", "6g", 0.6139, 0, 0.25]], "relaxed_in": "r²SCAN+rVV10", "starting_structure": "a calculated one from the Alexandria database"}, "values": {"sites": {"Sr": {"Vzz_1e21_V_per_m2": 1.57, "asymmetry": 0.0, "isotope": "87Sr", "quadrupole_coupling_size_MHz": 11.6, "highest_NQR_line_MHz": 1.93}, "Ca": {"Vzz_1e21_V_per_m2": -3.88, "asymmetry": 0.73, "isotope": "43Ca", "quadrupole_coupling_size_MHz": 3.82, "highest_NQR_line_MHz": 0.773}, "As": {"Vzz_1e21_V_per_m2": 4.85, "asymmetry": 0.53, "Vzz_axis": "along c", "isotope": "75As", "quadrupole_coupling_size_MHz": 36.5, "highest_NQR_line_MHz": 19.1}}}, "ground_state": {"method": "r²SCAN+rVV10", "program": "dft", "energy_above_hull_meV_per_atom": 18, "magnetic_order": "ferromagnetic", "kind_of_order_is_decided_in_this_method": false}, "notes_on_the_results": {"notes": ["By Löwdin's projections, As's p orbital along the axis of Vzz holds 1.37 electrons, and the two across it 1.40 each on average. These counts move charge from anions to cations, so they compare only between sites with like neighbours, and to about 0.03 electron. In our tests an imbalance of under 0.2 electron followed the gradient poorly.", "At Sr and Ca, a coarser mesh of k-points may change the gradient by up to a quarter, or by 0.04 × 10²¹ V/m² where it is small.", "The remaining notes are on the crystal's structure and ground state.", "The magnetic order is undecided, since a rougher run with opposed spins, which are slight within the atomic spheres, ended near or below parallel spins and wasn't followed up. DFT often gives a metal weak moments that the real one lacks, so this one's may not be real."]}, "run_times": {"this_property": ["r²SCAN+rVV10 single point with electric field gradients, 2 runs (16 atoms, spin-polarised): 40 s (252 k-points) and 71 s (576 k-points) on 16 vCPUs (AMD EPYC).", "r²SCAN+rVV10 single point (16 atoms, 252 k-points, spin-polarised): 59 s on 16 vCPUs (AMD EPYC).", "Together these used 45 vCPU-minutes."]}}